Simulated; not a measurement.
{"formula": "Sr4IrSn", "space_group": "C2/c", "property": "Mössbauer parameters", "of": {"nucleus": "193Ir"}, "method": {"name": "r²SCAN", "program": "our DFT code", "known_error": "In our tests its isomer shifts missed 7 measured ones by 0.12 mm/s on average, of a range of 2.5, but none was in an alloy."}, "notes": ["The parameters are for atoms at rest. They are calculated with harder PAW data than usual. Velocities are for the γ ray of 73 keV. The splitting has the sign of eQVzz, for the ground level's tabulated quadrupole moment Q of +751 mb (Stone, IAEA, INDC(NDS)-0833, 2021).", "The hyperfine field rests on the calculated magnetic order, leaves out its orbital and dipolar parts, which can be as large, and isn't given as a value. It has hardly been tested at this nucleus, and may be several times off.", "The isomer shift is against Ir metal, from the density at the nucleus by a straight line that is fitted to the measured shifts of 7 sites. So few sites make the known error itself unsure, and five of them are complex ions, which we calculated in salts of our own choice. We have compared this nucleus's splitting with measurement in only one oxide, where they agreed.", "Spin–orbit coupling is left out, which can move the gradients at and beside Ir and Sn. In our tests it moved some heavy elements' by next to nothing, and Bi's in Bi₂Se₃ by over half.", "The gradients are those of the magnetic state, whose order, uneven filling of the orbitals or slight distortion can give a site a gradient or an asymmetry that the structure's symmetry forbids.", "In our repeats, our DFT code's and VASP's largest splittings of this nucleus differed by over a quarter in 8 of 34 crystals."], "caution": "The crystal's structure or ground state is in some doubt; see the notes after the results.", "structure": {"cell": {"a": 9.788, "b": 14.618, "c": 6.744, "beta": 117.95}, "sites": [["Sr", "8f", 0.1144, 0.1672, 0.0745], ["Sr", "8f", 0.2153, 0.4374, 0.3104], ["Ir", "4e", 0, 0.0007, 0.25], ["Sn", "4e", 0, 0.6357, 0.25]], "relaxed_in": "r²SCAN", "starting_structure": "a calculated one from the Alexandria database"}, "values": {"sites": {"Ir": {"isomer_shift_mm_per_s": 1.61, "contact_hyperfine_field_T": null}}}, "ground_state": {"method": "r²SCAN", "program": "our DFT code", "energy_above_hull_meV_per_atom": 89, "magnetic_order": "ferromagnetic", "kind_of_order_is_decided_in_this_method": false}, "notes_on_the_results": {"notes": ["At Ir the calculation gives a contact hyperfine field of +8.9 T, counted as positive along the crystal's net spin moment.", "By Löwdin's projections, Ir's d orbitals hold 8.32 electrons, and dxy + dx²−y² − (dxz + dyz)/2 − dz² is +0.13, with z along the axis of Vzz. These counts move charge from anions to cations, so they compare only between sites with like neighbours, and to about 0.03 electron. A positive imbalance makes Vzz more positive, but uneven p orbitals, which aren't counted, often outweigh it.", "The remaining notes are on the crystal's structure and ground state.", "The magnetic order is undecided, since a rougher run with opposed spins, which are slight within the atomic spheres, ended near or below parallel spins and wasn't followed up. DFT often gives a metal weak moments that the real one lacks, so this one's may not be real."]}, "run_times": {"this_property": ["Our DFT code, r²SCAN single point with electric field gradients, 2 runs (12 atoms, spin-polarised, 800 eV cutoff): 2.9 min (240 k-points) and 8.2 min (490 k-points) on 16 vCPUs (AMD EPYC).", "Our DFT code, r²SCAN single point (12 atoms, 240 k-points, spin-polarised): 83 s on 16 vCPUs (AMD EPYC).", "Together these used 3.3 vCPU-hours."]}}